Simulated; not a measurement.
{"formula": "Cs4SrPu3O12", "space_group": "Im-3m", "property": "magnetic ground state among collinear orders", "method": {"name": "r²SCAN", "program": "dft", "known_error": "On compounds of Ce, Yb and the actinides in our tests, it told rightly whether a magnet has a net moment or is an antiferromagnet in 29 of 41, and gave moments to 30 of 43 that have no magnetic order."}, "notes": ["The moments are spins alone, and a site's is that within a sphere whose radius is about 0.4 of its atom's shortest bond.", "A label such as O1 counts that element's sites, in the structure's order.", "The values with spin–orbit coupling rest on a further run, with no atom moved and the spins started along c. All the others leave it out. A small change in an actinide's spin doesn't show that the coupling matters little.", "A partly filled 5f shell has several states in r²SCAN, and a calculation can end in one that is up to 0.1 eV per atom above the lowest, with another gap and another ranking of the magnetic orders.", "The moments on plutonium are the spins alone, without the orbital moment, which opposes the spin and is usually as large or larger. The real moments on plutonium, and their order, may be quite different, or they may vanish.", "r²SCAN puts the filled 5f levels of plutonium too high and the empty ones too low, so the real gap may be much wider than r²SCAN's, as it was by 1.5 to 2 eV in our tests of three dioxides.", "The ground state's two gaps alone don't show whether spin–orbit coupling has inverted the bands.", "With spin–orbit coupling a gap in r²SCAN is usually too narrow, unless the bands are inverted, so it needn't be nearer the real one than the gap without."], "caution": "Some of these results are doubtful; see the notes after them.", "values": {"magnetic_order": "ferromagnetic", "kind_of_order_is_decided_in_this_method": true, "net_moment_μB_per_formula_unit": 6.0, "magnetisation_T": 0.2, "site_moments_μB": {"Pu": 1.99, "O1": -0.14, "O2": -0.12}, "with_spin_orbit": {"sizes_of_spin_moments_μB": {"Pu": 1.82}, "net_spin_moment_μB_per_formula_unit": 5.64}, "without_it_on_the_same_k_points": {"sizes_of_spin_moments_μB": {"Pu": 1.99}, "net_spin_moment_μB_per_formula_unit": 6.0}, "list_of_orders": [{"order": "parallel spins", "energy_meV_per_magnetic_atom": 0}, {"order": "spins opposed in 1/6 of the Pu–Pu pairs at 4.42 Å and 1/3 at 6.25 Å", "energy_meV_per_magnetic_atom": 6.5}, {"order": "spins opposed in 1/3 of the Pu–Pu pairs at 4.42 Å and half at 6.25 Å", "energy_meV_per_magnetic_atom": 13.3}, {"order": "spins opposed in 1/3 of the Pu–Pu pairs at 4.42 Å and 2/3 at 6.25 Å", "energy_meV_per_magnetic_atom": 14.1}, {"order": "spins opposed in all of the Pu–Pu pairs at 4.42 Å and none at 6.25 Å", "energy_meV_per_magnetic_atom": 40}]}, "structure": {"cell": {"a": 8.84}, "sites": [["Cs", "8c", 0.25, 0.25, 0.25], ["Sr", "2a", 0, 0, 0], ["Pu", "6b", 0, 0.5, 0.5], ["O", "12d", 0.25, 0, 0.5], ["O", "12e", 0.2858, 0, 0]], "relaxed_in": "r²SCAN", "starting_structure": "a calculated one from the Alexandria database"}, "ground_state": {"method": "r²SCAN", "program": "dft", "energy_above_hull_meV_per_atom": 34}, "notes_on_the_results": {"notes": ["By their coarse meshes of k-points, the list's energies can be several meV off.", "The pairs that O bridges at over 140° are Pu–O–Pu at 4.42 Å (180°).", "This is the lowest state found from seven collinear starts. The list's distances and energies, per Pu, are from rougher runs with fewer k-points, on the structure relaxed from parallel spins. With the full k-points, and relaxed only where that promised a gain, the best other state of short period (spins opposed in 1/3 of the pairs at 4.42 Å and half at 6.25 Å) lies 13.1 meV per Pu higher. An order that turns over less often, as with two layers up and two down, or unevenly, as with one spin in four, lies closer to parallel spins, at +6.8 meV per Pu with the full k-points, but isn't counted as the best other state. The list leaves out further states, from +28 up."]}}